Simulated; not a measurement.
{"formula": "Na2CdZrS4", "space_group": "P2/m", "property": "effective masses", "method": {"name": "r²SCAN without spin–orbit coupling or phonons, as the bare bands' conductivity masses, averaged over each edge's carriers at 300 K", "program": "Our DFT code and BoltzTraP2 26.3.1", "known_error": "In our tests against HSE06 with spin–orbit coupling, r²SCAN's mean masses were 8% off for the electrons of 12 semiconductors and 13% off for the holes of nine, which were mostly too light."}, "notes": ["A carrier's mass is the harmonic mean over directions.", "The distance to the next band is the least at one k-point, among the states within 0.1 eV of the edge.", "Coordinates of k are in the reciprocal axes of the conventional cell.", "The remaining notes are on the crystal's structure and ground state.", "The gap in r²SCAN is typically 20 to 30% too narrow, by our tests."], "values": {"electron_mass_mₑ": 0.69, "electron_masses_by_direction_mₑ": {"along b": 0.31, "along [101]": 0.96, "at 3° from [10−1]": 15}, "electron_density_of_states_mass_mₑ": 1.3, "effective_density_of_conduction_states_at_300_K_per_cm3": 3.8e+19, "conduction_bottom_at": "Γ", "distance_to_the_next_conduction_band_eV": 1.07, "hole_mass_mₑ": 0.75, "hole_masses_by_direction_mₑ": {"along b": 0.32, "along a": 1.2, "normal to the ab plane": 31}, "hole_density_of_states_mass_mₑ": 1.7, "effective_density_of_valence_states_at_300_K_per_cm3": 5.4e+19, "valence_top_at": "zone-boundary point k = (0.5, 0, 0)", "distance_to_the_next_valence_band_eV": 0.54}, "structure": {"cell": {"a": 6.728, "b": 3.809, "c": 6.956, "beta": 109.37}, "sites": [["Na", "1a", 0, 0, 0], ["Na", "1e", 0.5, 0.5, 0], ["Cd", "1f", 0, 0.5, 0.5], ["Zr", "1g", 0.5, 0, 0.5], ["S", "2m", 0.2534, 0, 0.7166], ["S", "2n", 0.2773, 0.5, 0.2737]], "relaxed_in": "r²SCAN", "starting_structure": "a calculated one from the Alexandria database"}, "ground_state": {"method": "r²SCAN", "program": "our DFT code", "energy_above_hull_meV_per_atom": 44, "magnetic_order": "none"}, "repeats": [{"of": "a calculation of effective masses", "report": ["Carrier masses, on the structure that our DFT code relaxed, by BoltzTraP2 on VASP's bands in r²SCAN without spin–orbit coupling, whose gap is 1.12 eV. They are averaged over the carriers in all of a band edge's valleys at 300 K, with one relaxation time. Below, k is in the reciprocal axes of the conventional cell.", "Electrons, whose edge lies at Γ: 0.31 mₑ along b, 0.96 along [101] and 14.9 at 3° from [10−1], with a harmonic mean of 0.69. Their density-of-states mass, with all bands and valleys, is 1.32 mₑ. At the edge's own wavevector, the next band lies 1.17 eV higher. Among the states within 0.1 eV of the edge, that vertical distance falls to about 1.07 eV.", "Holes, whose edge lies at the zone-boundary point k = (0.5, 0, 0): 0.32 mₑ along b, 1.19 along a and 26.7 normal to the ab plane, with a harmonic mean of 0.75. Their density-of-states mass, with all bands and valleys, is 1.62 mₑ. At the edge's own wavevector, the next band lies 0.67 eV lower. Among the states within 0.1 eV of the edge, that vertical distance falls to about 0.55 eV.", "Each run chooses its own uniform k-mesh, which here has 324 points, so part of any difference from another run may be the mesh's."], "run_times": {"this_calculation": ["BoltzTraP2, band interpolation and Boltzmann transport (8 atoms, 2 bands, 616 irreducible k-points): 11 s on 4 vCPUs (Intel Xeon)."]}}], "run_times": {"this_property": ["Our DFT code, r²SCAN single point with band energies (8 atoms, 54 k-points, bands at 100 k-points): 25 s on 4 vCPUs (Intel Xeon).", "Our DFT code, r²SCAN single point with band energies, 4 runs (8 atoms, 54 k-points): from 4 s to 15 s (both of those: bands at 320 k-points) on 16 vCPUs, summing to 35 s.", "BoltzTraP2, band interpolation and Boltzmann transport (8 atoms, 2 bands, 616 irreducible k-points): 12 s on 4 vCPUs (Intel Xeon).", "Together these used 12 vCPU-minutes."]}}